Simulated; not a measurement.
{"formula": "Ba3Fe2GaO9", "space_group": "P-3m1", "property": "relaxed structure and formation energy", "method": {"name": "r²SCAN+U (U = 2.5 eV on Fe)", "program": "dft", "known_error": "On oxides and halides with a U in our tests, it missed measured formation enthalpies by 0.03 eV per atom and volumes by 1% on average. Its competing phases and elements may have used any of our builds. Put on one zero, their energies agreed within 0.13 meV per atom in nine of ten, but about one magnetic run in fifty ended in another state."}, "notes": ["A learned potential took the relaxation's first steps, and DFT finished it. No distortion of lower symmetry was looked for, except any that an order of spins or orbitals brings, so the crystal may be unstable against one.", "The hull is built from a list of measured and predicted phases of these elements, in the same method. Most of those were relaxed by a learned potential and then loosely by DFT, which in a few left the potential's cell as it was.", "The energies of the metals with a U, and of O₂, F₂ and Cl₂, each have a shift that is fitted to measured formation enthalpies.", "The states at the Fermi level are averaged over about 0.1 eV.", "A label such as Ba1 counts that element's sites, in the structure's order.", "The formation energy is relative to bcc Ba, Fe's fitted energy, α-Ga and O₂'s fitted energy.", "Our list of phases has no other structure of this formula, so none was compared.", "r²SCAN+U can choose the wrong magnetic order, or give one to a crystal that really has none."], "caution": "Some of these results are doubtful; see the notes after them.", "structure": {"cell": {"a": 5.601, "c": 6.865}, "sites": [["Ba", "1a", 0, 0, 0], ["Ba", "2d", "1/3", "2/3", 0.3324], ["Fe", "2d", "1/3", "2/3", 0.83], ["Ga", "1b", 0, 0, 0.5], ["O", "3e", 0.5, 0, 0], ["O", "6i", 0.1691, 0.8309, 0.6706]], "relaxed_in": "r²SCAN+U (U = 2.5 eV on Fe)", "before_relaxation": {"source": "a calculated one from the Alexandria database", "space_group": "P-3m1", "cell": {"a": 5.711, "c": 6.99}, "sites": [["Ba", "1a", 0, 0, 0], ["Ba", "2d", "1/3", "2/3", 0.3336], ["Fe", "2d", "1/3", "2/3", 0.8317], ["Ga", "1b", 0, 0, 0.5], ["O", "3e", 0.5, 0, 0], ["O", "6i", 0.1678, 0.8322, 0.6686]]}}, "values": {"formation_energy_eV_per_atom": -2.188, "energy_above_hull_meV_per_atom": 94, "band_gap_eV": 0.0, "states_at_fermi_level_per_eV_per_atom": 0.32, "unenhanced_sommerfeld_coefficient_mJ_per_K2_per_mol_of_atoms": 0.75, "density_g_per_cm3": 6.57, "volume_Å3_per_atom": 12.43, "magnetic_order": "ferromagnetic", "kind_of_order_is_decided_in_this_method": true, "net_moment_μB_per_formula_unit": 7.09, "dimensions_of_bonding": 3, "is_polar": false, "nearest_neighbours_Å": {"Fe–O": 1.93, "Ga–O": 2.02, "Ba–O": 2.79}, "neighbours": {"Ba1": "12 O (6 at 2.79 and 6 at 2.80 Å) [BaO₁₂ cuboctahedron]", "Ba2": "12 O (9 at 2.80 and 3 at 2.82 Å) [BaO₁₂ cuboctahedron]", "Fe": "6 O (3 at 1.93 and 3 at 1.99 Å) [FeO₆ octahedron]", "Ga": "6 O at 2.02 Å [GaO₆ octahedron]", "O1": "2 Fe at 1.99 Å (180° apart) and 4 Ba at 2.80 Å", "O2": "1 Fe at 1.93 Å, 1 Ga at 2.02 Å (Fe–O–Ga 179°) and 4 Ba (1 at 2.79, 2 at 2.80 and 1 at 2.82 Å)"}, "shortest_distances_of_other_pairs_Å": {"Ba–Fe": 3.42, "Ba–Ga": 3.43, "Fe–Ga": 3.95, "Ba–Ba": 3.96, "Fe–Fe": 3.99}, "lowest_mixture_of_other_formulas": [{"formula": "BaFeO3", "space_group": "R3m", "share_of_atoms": 0.667, "formation_energy_eV_per_atom": -2.208}, {"formula": "BaGa2O4", "space_group": "Cmc2_1", "share_of_atoms": 0.233, "formation_energy_eV_per_atom": -2.539, "structure_is_by_analogy": true}, {"formula": "BaO2", "space_group": "I4/mmm", "share_of_atoms": 0.1, "formation_energy_eV_per_atom": -2.186, "structure_is_from": "the Materials Project"}], "energy_above_that_mixture_meV_per_atom": 94}, "notes_on_the_results": {"notes": ["Through its 12 O, Ba1 shares faces with 6 Ba, 6 Fe and 2 Ga, and corners with 12 Ba. Through its 12 O, Ba2 shares faces with 6 Ba, 5 Fe and 3 Ga, and corners with 12 Ba. Through its 6 O, Fe shares faces with 8 Ba, and corners with 3 Fe (Fe–O–Fe 180°) and 3 Ga. Through its 6 O, Ga shares faces with 8 Ba, and corners with 6 Fe.", "Occupations of the d shells' natural orbitals, out of 1 for each spin, with U = 2.5 eV on Fe: Fe, majority 1.00 × 3, 0.87 × 2 and minority 0.30 × 2, 0.17 × 3.", "The electrons with a U may settle in several states, and this is the lowest that a search found in this cell.", "The crystal comes out as a metal with its U, which suits insulators: a U favours moments, and an order of charges or orbitals that would open a gap can be missed."]}, "run_times": {"relaxation_and_ground_state": ["The learned potential PET-OMat, first guess at the structure, which DFT may not use (15 atoms): 8 s on 4 vCPUs (AMD EPYC).", "r²SCAN+U single point, 23 runs (15 atoms): from 8 s (36 k-points, spin-polarised, light settings) to 47 s (100 k-points, spin-polarised, light settings) on 4 vCPUs, summing to 9.2 min.", "r²SCAN+U single point, 11 runs (spin-polarised): from 12 s (30 atoms, 75 k-points, light settings) to 60 s (60 atoms, 96 k-points, light settings) on 16 vCPUs (AMD EPYC), summing to 3.8 min.", "r²SCAN+U search for the lowest filling of the orbitals, 2 runs (15 atoms, 18 k-points, spin-polarised, light settings): 9 to 13 s each on 4 vCPUs.", "r²SCAN+U relaxation, 2 runs (spin-polarised, 5 steps): 21 s (15 atoms, 288 k-points) and 23 s (30 atoms, 144 k-points) on 16 vCPUs (AMD EPYC).", "r²SCAN+U relaxation (30 atoms, 144 k-points, spin-polarised, 6 steps): 3.9 min on 32 vCPUs (AMD EPYC).", "r²SCAN+U single point, 2 runs (30 atoms, 243 k-points, spin-polarised): 83 s to 1.8 min each on 16 vCPUs (AMD EPYC).", "r²SCAN+U single point with band energies, 2 runs (15 atoms, 486 k-points, spin-polarised): 20 s (bands at 6 k-points) and 24 s (bands at 131 k-points) on 16 vCPUs (AMD EPYC).", "Together these used 5.0 vCPU-hours."]}}